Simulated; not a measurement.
{"subject": "InGaZnO₄ with F on 1.56% of the O sites (7.7×10²⁰ cm⁻³)", "series": ["Dopants on 1.56% of the O sites of InGaZnO₄ (7.7×10²⁰ cm⁻³)", "F on O in InGaZnO₄"], "host": {"name": "InGaZnO₄", "space_group": "R3m", "conventional_vectors_ang": {"a": [-1.655, 2.867, 0.0], "b": [3.311, 0.0, 0.0], "c": [0.0, 0.0, -25.765]}, "about": "Its lattice was relaxed beforehand in our DFT code, with r²SCAN. It's a crystal with its Ga and Zn in separate layers. Real IGZO has those mixed, and in transistors is mostly amorphous.", "conduction_edge_at": "Γ", "valence_edge_at": "0.33 of the way from Γ to Z"}, "cell": {"about": "One neutral dopant in a periodic cell with the undoped lattice, so the dopants form an ordered array, all of them substitutional, with no pairs, clusters or compensating defects. It doesn't show whether so much can be dissolved, or how much of it would be active in a real sample. In particular, one neutral dopant can't form a negative DX centre by taking another's electron.", "formula": "Zn16In16Ga16O63F", "nearest_dopants_apart_ang": 11.5, "vectors_ang": [[-6.621, 3.823, 8.588], [6.621, 3.823, 8.588], [0.0, 7.646, -8.588]]}, "structure": {"method": "r²SCAN in VASP 6.6.1 (our patched build), on a k-mesh of 3×3×3, through Γ, with our own optimiser. PBEsol first relaxed 14 starts with no symmetry in a cell of 63 atoms: the dopant on each of the 4 distinct sites, and on the best one or two, with its neighbours moved out or in, with a bond broken in either of two ways, and shaken. r²SCAN then relaxed the lowest few there, each with the symmetry that it nearly had, and the best once more with no symmetry and a bond stretched. The lowest, and up to three others that might be lower at this concentration, were then relaxed in this cell. A form with less symmetry is taken only if it's lower by about 0.03 eV. In r²SCAN, a dopant whose valence differs from the replaced atom's began with a moment, and unless one is given lost it, or was lower without it. A hybrid's own relaxation, which wasn't run, might trap a carrier that this leaves free.", "site": "O 3a, beside 1 Ga and 3 Zn", "point_group": "3m", "keeps_the_site's_symmetry": true, "dopant's_move_ang": 0.24, "bonds_ang": ["Zn 2.117", "Zn 2.117", "Zn 2.117", "Ga 2.429"], "the_replaced_atom's_bonds_ang": ["Ga 1.971", "Zn 1.993", "Zn 1.993", "Zn 1.993"], "atoms_near_the_dopant_ang": ["F 0.000 0.000 0.000", "Zn -1.805 1.042 -0.369", "Zn 0.000 -2.084 -0.369", "Zn 1.805 1.042 -0.369", "Ga 0.000 0.000 2.429", "O -1.586 0.916 2.074", "O 0.000 -1.831 2.074", "O 1.586 0.916 2.074", "O -1.666 0.962 -2.299", "O 0.000 -1.924 -2.299", "O 1.666 0.962 -2.299", "In 0.000 0.000 -3.327", "O 1.663 2.888 0.240", "O -1.669 -2.884 0.240", "O -1.663 2.888 0.240", "O -3.332 -0.004 0.240", "O 1.669 -2.884 0.240", "O 3.332 -0.004 0.240", "Zn -3.312 -1.912 -0.325", "Zn 0.000 3.825 -0.325", "Zn 3.312 -1.912 -0.325", "Ga 1.648 2.858 2.212", "Ga -1.652 -2.856 2.212", "Ga -1.648 2.858 2.212", "Ga -3.299 -0.002 2.212", "Ga 1.651 -2.856 2.212", "Ga 3.299 -0.002 2.212"], "other_forms": [{"energy_over_it_eV": 0.13, "site": "O 3a, beside 1 Ga and 3 In", "point_group": "3m", "keeps_the_site's_symmetry": true, "dopant's_move_ang": 0.03, "bonds_ang": ["Ga 2.209", "In 2.298", "In 2.298", "In 2.298"]}], "notes": ["Another site or form lies close, and the other methods might prefer it."]}, "lattice_strain": {"method": "r²SCAN in VASP 6.6.1 (our patched build): the doped cell's stress, less the undoped cell's and corrected for the plane waves' cutoff and the forces left on its atoms, over the host's stiffness. This is the strain that would free the cell, to first order, averaged over the dopant's orientations. It includes the free carriers' own effect. The bands below are at the undoped lattice, and the gap's further change is the undoped host's under this strain, in r²SCAN.", "known_error": "Against measured lattices, for 17 dopants in Si, Ge, diamond, GaAs, GaSb and two oxides, the median error in the strain over the dopants' density was 0.25 Å³, or 9%, with every sign right, which passed our check. In those oxides, Nb's in SrTiO₃ was 1% too large, and Sn's in In₂O₃ 37% too small. It has no layered host.", "mean_linear_strain_percent": 0.171, "by_axis_percent": {"across c": 0.091, "along c": 0.333}, "linear_strain_over_the_dopants'_density_ang3": 2.23, "gap's_further_change_eV": -0.024}, "bands": {"method": "Each method is a self-consistent run in VASP 6.6.1 (our patched build) on the structure above, with a Gaussian smearing of 0.08 eV and no spin–orbit coupling. Our own script unfolds its orbitals by projecting them on the host's Bloch states. A doped cell's band edge is where most of the weight of the host's edge state has gone, so the dopant's own states may lie in the gap beyond it. Where the dopant splits degenerate states, an edge or valley is the mean of those that fold onto one k-point of the cell. Changes are from the same cell with no dopant, and an edge's own shift is against the mean potential at the cores of the host's atoms beyond the dopant's neighbours. A share on an atom is that of the weight within all the atoms' spheres. Carriers count as free where over half of their orbital (or 35%, if that gives a whole number of them) lies on the host's few states nearest the edge, or nearly all on its nearest dozen, and the edge itself holds some. Two filled orbitals that share one such state evenly count as one. The plane waves reach 430 eV, with the PAW files F, Ga_d_GW, In_d_GW, O_GW and Zn_GW. The undoped host's Fermi surface for that many carriers comes from fine k-meshes of its primitive cell, in the same method, at 0 K, and gives the rigid bands' values. The unfolded band's shift and slope at one pair of k-points then give the values with the dopant, and those with the same carriers in a uniform background in its place. Those points lie away from the array's Bragg planes, on HSE06's surface for the nearest of 0.5, 1, 2 or 3 carriers in the cell. An ordered array also slows an orbital just by mixing in the host's states that it folds nearby, as a random alloy wouldn't. So the slope is divided by that which the same mixture of up to 14 of the nearest would have in the rigid bands. The Fermi level and the edges keep the array's repulsion between those states, except among nearly level ones, whose mean is taken. The optical mass is ne²/ε₀ωp², with ωp unscreened, so a measured plasma edge lies lower by about √ε∞. It has no enhancement by phonons. None of these functionals has the carriers' dynamical screening, which narrows a real doped crystal's gap, and only the hybrid has part of their exchange. The absorption edge is the lowest vertical transition that the carriers don't block, whether or not it's allowed, with no excitons or band tails. The band that holds no carriers is taken to shift as its edge does. The array folds host states near the conduction edge onto each other, and the dopant's self-consistent potential mixes them. The scattering potential is the root-mean-square matrix element between those that first become nearly level, about 1.09 eV from the edge and 0.60 Å⁻¹ apart, times the cell's volume. Where a second band is nearly level at the same wavevector, the mean includes the element with it too, which may be zero by symmetry. In the Born approximation the rate of scattering between them goes as its square. It isn't a mobility, and says nothing of scattering between other states. It's left out where the dopant mixes them strongly with further levels.", "known_error": "The masses missed our check against measured plasma energies: for 10 pairs of host and dopant, HSE06's median error was 32%, and the meta-GGAs' 19 to 34%. In HSE06, Mo in In₂O₃ got no mass, and counts as a miss. P in Ge was within 1%, Sn in In₂O₃ about 10% too light, C in GaAs 45% too heavy, and Nb in SrTiO₃ 65% too light. Two labs' masses for Al in ZnO themselves differ by a factor of 1.8. The rise of the absorption edge, or of the Fermi level over the valence edge, missed our check: for 10 donors in oxides and GaN, HSE06's was always above the measured one, by a median of 0.24 eV, or 82%, and the meta-GGAs' by 0.23 to 0.29 eV. It had the right order in 39 of the 41 pairs of one lab's samples that differ by over 0.05 eV. The gap's narrowing by carriers missed our check: for Si in β-Ga₂O₃ and Zn in GaAs, HSE06 gave only about 12% of that inferred from measurements, and the meta-GGAs about 5%. In our tests on F in ZnO and Al in Si, a cutoff of 620 eV with finer grids moved the meta-GGAs' change of gap, Fermi level and mass by at most 1%. For Al in 54 atoms of Si, a finer k-mesh moved HSE06's by 3%, 1% and under 1%. The array's shape matters. For 147 dopants in two shapes of cell, scaled to one concentration, r²SCAN's change of gap differed by a median of 0.012 eV (28% of it), and for one in ten by over 0.04 eV, or more than its own size. Between two shapes of cell, for 120 donors and acceptors in r²SCAN, the dopant's effect on the Fermi level differed by a median of 0.006 eV (2% of its depth), and for one in ten by over 0.04 eV (9%). Its effect on the mass differed by under 4% of the mass for nine in ten.", "r²SCAN, a meta-GGA": {"k_mesh": "3×3×3, through Γ", "spin": "It was run without spin.", "outcome": "Each dopant gives 1 free electron to the host's conduction band, or 7.7×10²⁰ cm⁻³.", "undoped_gap_eV": 1.746, "gap_change_eV": 0.005, "conduction_edge": {"shift_eV": -0.048, "weight_kept_percent": 99, "on_the_dopant_percent": 0.2}, "valence_edge": {"shift_eV": -0.053, "weight_kept_percent": 90, "on_the_dopant_percent": 0.2}, "free_electrons": {"with_the_dopant": {"fermi_level_above_the_conduction_edge_eV": 0.995, "fermi_level_above_the_valence_edge_eV": 2.746, "absorption_edge's_rise_eV": 1.002, "optical_mass_in_electron_masses": 0.391, "unscreened_plasma_energy_eV": 1.64}, "undoped_in_a_uniform_background": {"gap_change_eV": -0.001, "fermi_level_above_the_conduction_edge_eV": 1.003, "absorption_edge's_rise_eV": 1.003, "optical_mass_in_electron_masses": 0.389, "unscreened_plasma_energy_eV": 1.65}, "undoped_with_rigid_bands": {"fermi_level_above_the_conduction_edge_eV": 1.0, "absorption_edge's_rise_eV": 1.001, "optical_mass_in_electron_masses": 0.39, "optical_mass_by_axis": {"across c": 0.388, "along c": 0.394}, "unscreened_plasma_energy_eV": 1.65, "states_at_the_fermi_level_per_eV_cm3": 1.5e+21}}, "band_at_the_fermi_surface": {"slope_over_the_undoped_band's": 1.0, "with_only_the_seven_nearest_put_down_to_the_array": 1.0, "with_the_array's_own_slowing": 1.0, "weight_kept_percent": 99, "on_the_dopant_percent": 0.4, "on_the_replaced_atom_when_undoped_percent": 0.7}, "scattering_potential_for_electrons_eV_ang3": 14.0}, "TASK, a meta-GGA made for band gaps": {"k_mesh": "3×3×3, through Γ", "spin": "It was run without spin.", "outcome": "Each dopant gives 1 free electron to the host's conduction band, or 7.7×10²⁰ cm⁻³.", "undoped_gap_eV": 2.672, "gap_change_eV": -0.018, "conduction_edge": {"shift_eV": -0.072, "weight_kept_percent": 99, "on_the_dopant_percent": 0.2}, "valence_edge": {"shift_eV": -0.054, "weight_kept_percent": 90, "on_the_dopant_percent": 0.1}, "free_electrons": {"with_the_dopant": {"fermi_level_above_the_conduction_edge_eV": 0.916, "fermi_level_above_the_valence_edge_eV": 3.57, "absorption_edge's_rise_eV": 0.9, "optical_mass_in_electron_masses": 0.401, "unscreened_plasma_energy_eV": 1.62}, "undoped_in_a_uniform_background": {"gap_change_eV": -0.023, "fermi_level_above_the_conduction_edge_eV": 0.925, "absorption_edge's_rise_eV": 0.905, "optical_mass_in_electron_masses": 0.398, "unscreened_plasma_energy_eV": 1.63}, "undoped_with_rigid_bands": {"fermi_level_above_the_conduction_edge_eV": 0.918, "absorption_edge's_rise_eV": 0.921, "optical_mass_in_electron_masses": 0.401, "optical_mass_by_axis": {"across c": 0.396, "along c": 0.413}, "unscreened_plasma_energy_eV": 1.62, "states_at_the_fermi_level_per_eV_cm3": 1.5e+21}}, "band_at_the_fermi_surface": {"slope_over_the_undoped_band's": 1.0, "with_only_the_seven_nearest_put_down_to_the_array": 1.0, "with_the_array's_own_slowing": 1.0, "weight_kept_percent": 99, "on_the_dopant_percent": 0.3, "on_the_replaced_atom_when_undoped_percent": 0.7}, "scattering_potential_for_electrons_eV_ang3": 17.0}, "LAK, a meta-GGA made for gaps and bonding": {"k_mesh": "3×3×3, through Γ", "spin": "It was run without spin.", "outcome": "Each dopant gives 1 free electron to the host's conduction band, or 7.7×10²⁰ cm⁻³.", "undoped_gap_eV": 1.978, "gap_change_eV": 0.01, "conduction_edge": {"shift_eV": -0.043, "weight_kept_percent": 99, "on_the_dopant_percent": 0.2}, "valence_edge": {"shift_eV": -0.053, "weight_kept_percent": 90, "on_the_dopant_percent": 0.2}, "free_electrons": {"with_the_dopant": {"fermi_level_above_the_conduction_edge_eV": 0.965, "fermi_level_above_the_valence_edge_eV": 2.953, "absorption_edge's_rise_eV": 0.977, "optical_mass_in_electron_masses": 0.394, "unscreened_plasma_energy_eV": 1.64}, "undoped_in_a_uniform_background": {"gap_change_eV": 0.01, "fermi_level_above_the_conduction_edge_eV": 0.973, "absorption_edge's_rise_eV": 0.984, "optical_mass_in_electron_masses": 0.393, "unscreened_plasma_energy_eV": 1.64}, "undoped_with_rigid_bands": {"fermi_level_above_the_conduction_edge_eV": 0.971, "absorption_edge's_rise_eV": 0.973, "optical_mass_in_electron_masses": 0.393, "optical_mass_by_axis": {"across c": 0.39, "along c": 0.399}, "unscreened_plasma_energy_eV": 1.64, "states_at_the_fermi_level_per_eV_cm3": 1.5e+21}}, "band_at_the_fermi_surface": {"slope_over_the_undoped_band's": 1.0, "with_only_the_seven_nearest_put_down_to_the_array": 1.0, "with_the_array's_own_slowing": 0.99, "weight_kept_percent": 99, "on_the_dopant_percent": 0.4, "on_the_replaced_atom_when_undoped_percent": 0.7}, "scattering_potential_for_electrons_eV_ang3": 19.0}, "no_result": {"HSE06": "It wasn't run in this cell."}, "agreement": "The methods agree on the number of free carriers. At the undoped lattice the gap changes by no more than 0.01 eV in r²SCAN, and narrows in TASK, and widens in LAK. Against the rigid bands', the optical mass changes by no more than 8% in r²SCAN, TASK and LAK."}, "run_times": ["PBEsol relaxation of a doped cell in VASP, 14 runs (63 atoms): 323 to 832 s each on 8 vCPUs (AMD EPYC).", "r²SCAN relaxation of a doped cell in VASP, 11 runs (63 to 112 atoms): 1,316 to 4,880 s each on 32 vCPUs (AMD EPYC, Intel Xeon).", "r²SCAN bands of the doped cell in VASP (112 atoms): 1,561 s on 32 vCPUs (AMD EPYC).", "r²SCAN bands of the undoped cell in VASP (112 atoms): 1,329 s on 32 vCPUs (Intel Xeon).", "r²SCAN bands of the undoped cell with carriers in a uniform background in VASP (112 atoms): 1,928 s on 32 vCPUs (AMD EPYC).", "TASK bands of the doped cell in VASP (112 atoms): 2,544 s on 32 vCPUs (AMD EPYC).", "TASK bands of the undoped cell in VASP (112 atoms): 3,031 s on 32 vCPUs (AMD EPYC).", "TASK bands of the undoped cell with carriers in a uniform background in VASP (112 atoms): 2,335 s on 32 vCPUs (AMD EPYC).", "LAK bands of the doped cell in VASP (112 atoms): 1,370 s on 32 vCPUs (AMD EPYC).", "LAK bands of the undoped cell in VASP (112 atoms): 1,080 s on 32 vCPUs (Intel Xeon).", "LAK bands of the undoped cell with carriers in a uniform background in VASP (112 atoms): 1,717 s on 32 vCPUs (AMD EPYC).", "r²SCAN stress of the doped cell in VASP (112 atoms): 2,510 s on 32 vCPUs (AMD EPYC).", "r²SCAN stress of the undoped cell in VASP (112 atoms): 1,818 s on 32 vCPUs (AMD EPYC)."]}